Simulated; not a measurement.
{"formula": "Dy3Ni6Si2", "space_group": "Im-3m", "property": "orbital make-up of the electronic states", "method": {"name": "r²SCAN, with Löwdin's projections of the states", "program": "our DFT code", "known_error": "In our tests on 61 crystals, our DFT code and VASP agreed within 0.05 eV on a centre and 1 point on a share nine times in ten, but another choice of orbitals often changes a share by 10 to 60% of itself, and typically moves a centre by 0.1 eV, or by 0.3 for an early metal's d and 0.7 for a metal's p."}, "notes": ["Our DFT code projects the states on free atoms' orbitals, made orthogonal by Löwdin's method, and our own script averages over energy, so counts and shares are approximate.", "A shell's centre is the mean energy of the middle 80% of its filled states, over all its element's atoms, and its marks are the means around their 10% and 90% points. Its count includes its share of the bonds, so a formally empty shell has one too.", "Energies are from the Fermi level, and states are counted down to −12 eV, or −17 for Dy 5d and Si 3p. A shell may have gaps between its marks, so its centre is a mean and needn't be a level. Weight in a distant band can pull a mark far out, and the centre too.", "Densities of states are of both spins, and are converged to about 5%, except beside narrow peaks and in dips. Those at the Fermi level are averaged over about 0.1 eV, so beside a steep edge they take in its tail.", "The rest of the states lies in shells that aren't named, such as most elements' outer s, or in no orbital, as between the atoms. Most metals' empty p shells aren't projected on, so their neighbours' counts and shares take in part of that weight.", "The d shell of Dy is wide enough to take in part of the neighbours' states, so its weight in the filled states and at the Fermi level can be too high.", "The remaining notes are on the crystal's structure and ground state.", "Dy is calculated as trivalent, with its 4f electrons held in the core, so their moment and levels are left out. Its PAW file is pslibrary's, regenerated with an added f projector that was set by agreement with VASP."], "structure": {"cell": {"a": 8.7}, "sites": [["Dy", "12e", 0.2872, 0, 0], ["Ni", "24h", 0, 0.3301, 0.3301], ["Si", "8c", 0.25, 0.25, 0.25]], "relaxed_in": "r²SCAN", "starting_structure": "a calculated one from the Materials Project"}, "values": {"filled_shells": {"Dy 5d": {"electrons_per_atom": 2.3, "centre_eV": -2.62, "lower_mark_eV": -6.4, "upper_mark_eV": -0.5}, "Ni 3d": {"electrons_per_atom": 8.9, "centre_eV": -2.18, "lower_mark_eV": -3.7, "upper_mark_eV": -1.0}, "Si 3p": {"electrons_per_atom": 3.1, "centre_eV": -3.81, "lower_mark_eV": -5.9, "upper_mark_eV": -0.7}}, "states_at_the_fermi_level_per_eV_per_atom": 0.26, "mean_states_per_eV_per_atom_in_ranges_from_the_fermi_level": {"−1.5 to 0 eV": 1.14, "−0.3 to 0 eV": 0.46, "0 to 0.3 eV": 0.87, "0 to 1.5 eV": 0.5}, "shares_at_the_fermi_level_percent": {"Ni 3d": 55, "Dy 5d": 19, "Si 3p": 18, "the rest": 9}, "states_at_the_fermi_level_per_eV_per_atom_of_its_element": {"Dy 5d": 0.18, "Ni 3d": 0.26, "Si 3p": 0.25}}, "ground_state": {"method": "r²SCAN", "program": "our DFT code", "energy_above_hull_meV_per_atom": 0, "magnetic_order_without_4f_moments": "none"}, "notes_on_the_results": {"notes": ["Within 1.5 eV of the Fermi level the density of states, per eV and atom and averaged over about 0.1 eV, is highest (2.90) at −1.45 eV. It stays above half of that from −2.33 to −1.07 eV, which reaches beyond those 1.5 eV. Within 1.5 eV of the Fermi level it is lowest (0.19) at +1.10 eV."]}, "run_times": {"this_property": ["Our DFT code, r²SCAN single point with density of states (22 atoms, 6×6×6 k-mesh, 11×11×11 k-mesh for the density of states): 47 s on 16 vCPUs (AMD EPYC)."]}}